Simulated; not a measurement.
{"formula": "CaMgSi2O6", "space_group": "C2/c", "property": "Bader charges", "method": {"name": "r²SCAN, with Bader's analysis of the density", "program": "our DFT code", "known_error": "In our tests on over 100 crystals, our DFT code's and VASP's mean charges of an element differed by 0.01 e in the median, and by about 0.3 e at most, in perchlorates, where our DFT code's match a calculation with all the electrons."}, "notes": ["A Bader charge is not an oxidation state: in a salt it's usually smaller, and in an alloy it also counts how the atoms share the space.", "Our own script averages the atoms' charges, and gives any maximum of the density on a bond between two like atoms of a non-metal or metalloid to those atoms.", "The remaining notes are on the crystal's structure and ground state.", "The gap in r²SCAN is typically 20 to 30% too narrow, by our tests."], "caution": "The crystal's structure or ground state is in some doubt; see the notes after the results.", "values": {"mean_charges_e": {"Ca": 1.63, "Mg": 1.77, "Si": 3.32, "O": -1.67}, "mean_basin_volumes_Å3": {"Ca": 11.6, "Mg": 4.5, "Si": 2.8, "O": 14.7}}, "structure": {"cell": {"a": 9.759, "b": 8.907, "c": 5.26, "beta": 105.99}, "sites": [["Ca", "4e", 0, 0.1993, 0.25], ["Mg", "4e", 0, 0.5913, 0.25], ["Si", "8f", 0.2136, 0.0935, 0.7691], ["O", "8f", 0.1156, 0.4123, 0.1425], ["O", "8f", 0.1382, 0.2505, 0.6799], ["O", "8f", 0.1494, 0.0174, 0.0028]], "relaxed_in": "r²SCAN", "starting_structure": "a measured one from the Crystallography Open Database"}, "ground_state": {"method": "r²SCAN", "program": "our DFT code", "energy_above_hull_meV_per_atom": 0, "magnetic_order": "none"}, "notes_on_the_results": {"notes": ["The remaining notes are on the crystal's structure and ground state.", "Learned potentials relaxed some other structures of this formula and put them higher, and DFT didn't calculate them, so one may still be lower."]}, "run_times": {"this_property": ["Our DFT code, r²SCAN single point with Bader charges (20 atoms, 168 k-points): 6 s on 16 vCPUs (AMD EPYC)."]}}